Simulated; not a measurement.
{"formula": "Ba2LaSbO6", "space_group": "R-3", "property": "point defect", "of": {"defect": "Ba on La's site"}, "method": {"name": "HSE06 supercell at one k-point, with the atoms held where r²SCAN left them after a search in PBEsol, and corrected for its size", "program": "VASP 6.6.1, with our DFT code for the band gap and the permittivities, and pydefect 0.10.1 for the correction", "known_error": "This sort of defect wasn't checked systematically, but donors' levels deeper than 0.1 eV were 0.3 eV from measured ones on average, and anion vacancies' 0.5 eV; it binds localised holes less deeply than our study in r²SCAN, by up to 2 eV in the widest gaps."}, "notes": ["Charges from +3 to −1 were calculated, in a supercell of 60 atoms whose images lie 10.5 Å apart. There, at one mean-value k-point, away from Γ, VASP relaxed 14 defect structures with PBEsol, and then, with r²SCAN, the best at each charge that the defect held. A relaxation stops, often at its first step in the second functional, once it is predicted to gain under 4 meV more in the first or 8 meV in the second, and that gain is counted. One that runs out of steps may have up to 50 meV left. The size correction (after Kumagai and Oba) uses a static permittivity of 20 to 27 by axis.", "VASP then ran HSE06 on three of the defect's structures and on the perfect cell, with the atoms held. Those are the states that were stable in r²SCAN or might become so, and the hybrid hasn't tested any other charge. The valence-band top is the perfect cell's highest level, moved by r²SCAN's step from its k-point to the true top, and the gap of 5.9 eV is HSE06's by our DFT code. These values leave out spin–orbit coupling, which hardly changes the ground state's gap.", "This Ba has no valence electron left to give once the defect's charge is −1, so at +1 the further holes are on the host's atoms. Only the nearest neighbours are listed, so longer bonds may be left out.", "The remaining notes are on the crystal's structure and ground state.", "The gap in r²SCAN is typically 20 to 30% too narrow, by our tests."], "caution": "Some of these results are doubtful; see the notes after them.", "values": {"host_band_gap_eV": 5.85, "stable_charges": [1, -1], "further_charges_may_be_stable": true, "transition_levels": [{"charges": "+1/-1", "above_valence_band_eV": 0.84, "below_conduction_band_eV": 5.02}]}, "structure": {"cell": {"a": 6.14, "c": 14.852}, "sites": [["Ba", "6c", 0, 0, 0.2517], ["La", "3a", 0, 0, 0], ["Sb", "3b", 0, 0, 0.5], ["O", "18f", 0.031, 0.4669, 0.2441]], "relaxed_in": "r²SCAN", "starting_structure": "a calculated one from the Materials Project"}, "ground_state": {"method": "r²SCAN", "program": "our DFT code", "energy_above_hull_meV_per_atom": 0, "magnetic_order": "none"}, "notes_on_the_results": {"notes": ["As the Fermi level rises through the gap, the defect's charge goes from +1 to −1. (+1/−1) lies 0.84 eV above the valence-band top and 5.02 eV below the conduction-band bottom. It takes more than one electron at once, but there the charge 0 lies 0.08 eV higher, so near that a negative U isn't shown.", "Counting from the valence-band top, the study from r²SCAN's energies, in the same gap, has (+1/0) unsettled at 0.44 eV; (0/−1) at 1.12 eV. That study's energy at a charge of 0 isn't plain r²SCAN's, whose self-interaction tends to spread a carrier. The trapped hole's energy is taken from its orbital, as calculated in the same structure without that carrier.", "At a charge of −1, it has 6 O at 2.50 Å, where La had 6 O at 2.37 Å. At a charge of +1, it has 6 O at 2.48 to 2.60 Å, where La had 6 O at 2.37 Å, and one O atom has moved 1.1 Å off its site, and two O have formed a bond of 1.51 Å.", "With self-interaction taken out, the study in r²SCAN traps a hole 1.12 eV from the valence-band top, at a charge of 0. Methods can differ by half an eV or more on such a carrier, even on one structure.", "Much of the conduction-band bottom lies on La, whose 4f levels r²SCAN misplaces, so the defect's levels are less sure than usual.", "HSE06 often makes so wide a gap too narrow, by a few tenths of an eV or, in the widest, by over 2 eV, so levels may lie further from one edge or both than is given, and one just inside the true gap may be missed."]}, "run_times": {"this_property": ["Our DFT code, r²SCAN single point (10 atoms, 4×4×4 k-mesh): 7 s on 4 vCPUs (AMD EPYC).", "Our DFT code, HSE06 single point with band energies (10 atoms, 3×3×3 k-mesh, bands at 1 k-point): 16 s on 16 vCPUs (AMD EPYC).", "Our DFT code, r²SCAN single point with band energies (10 atoms, 5×5×5 k-mesh, bands at 4 k-points): 10 s on 4 vCPUs (AMD EPYC).", "Our DFT code, r²SCAN DFPT Γ-point phonons, permittivity and Born charges with their ground state (10 atoms, 4×4×4 k-mesh, further k-points of its own for the field's response): 22 s on 16 vCPUs (AMD EPYC).", "pydefect, finite-size charge corrections, 20 runs: 2 to 3 s each on 4 vCPUs, summing to 45 s.", "Its runs, timed or not, include those on the perfect crystal, and the semilocal search for the defect's structures."]}}